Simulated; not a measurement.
{"title": "A matched pair for the selective deposition of Ru: Ru(EtCp)₂, with EtOH as the inhibitor, on Cu(111) and on SiOCH", "precursor": "Ru(EtCp)₂ [bis(ethylcyclopentadienyl)ruthenium]", "inhibitor": "EtOH [ethanol]", "co-reactant": "H₂ [hydrogen]", "series": ["Selective deposition: Ru(EtCp)₂ [bis(ethylcyclopentadienyl)ruthenium], after EtOH [ethanol], on two surfaces. The first is each member in turn, and the second is methylated amorphous SiO₂ (a model of SiOCH), with 2.8 Si–CH₃ and 1.4 OH per nm²", "Selective deposition: each precursor, after EtOH [ethanol], on two surfaces. The first is bare Cu(111), and the second is methylated amorphous SiO₂ (a model of SiOCH), with 2.8 Si–CH₃ and 1.4 OH per nm²", "Selective deposition: Ru(EtCp)₂ [bis(ethylcyclopentadienyl)ruthenium], after each inhibitor, on two surfaces. The first is bare Cu(111), and the second is methylated amorphous SiO₂ (a model of SiOCH), with 2.8 Si–CH₃ and 1.4 OH per nm²"], "method": "Plane-wave PAW DFT, on periodic slabs. Learned potentials quenched any glass and proposed the poses and paths, and r²SCAN+rVV10 refined the lowest, so it gives the structures, bond lengths and charges. The other functionals' energies are single points on those structures, with hybrids only where the slab has a gap. A lower pose or path may exist, and only a few sorts of first reaction were searched. On a layer those were up to three sorts at what is left of the surface, and one attack on the inhibitor.", "known_errors": "Such calculations failed our test of whether they predict a measured selectivity. A kinetic rule, which we fixed beforehand, turned their energies into a call of growth on one surface, on the other, or with no selectivity. It was right for 22 of 50 published cases (44%), where always saying “no selectivity” is right for 25. Of the 25 selective cases it got 6 and had 3 backwards, and it called 9 of the other 25 selective. Where all the functionals agreed it was right for 19 of 38. On 24 further cases it got 11, as does that same guess. This tests the slabs, the energies and that rule together, and says nothing of any one energy's accuracy. The simpler comparisons of rates that are given here weren't tested themselves, and neither they nor the methods' agreement should be read as a forecast of whether or where a film grows. Each surface is one small, ideal patch, which is taken to stay as it is. A rate is that of the most reactive site that was found, however scarce, so a face with few such sites can seem as reactive as one with many. Steps, grain boundaries, dirt, later reactions, the precursor's decomposition in the gas and the growth of nuclei are left out, so a ratio of first steps' rates isn't a film's selectivity. This method's transition states missed our check against measurements: r²SCAN+rVV10 put 18 of 19, mostly of small molecules on silicon and metals, lower against the gas than experiments do, and was off by 0.38 eV on average (76% of their mean size, or 3.7 decades in a rate at 250 °C), and rev-vdW-DF2 by 0.30 eV (59%). A second check judged r²SCAN+rVV10's mean errors by pass marks that we fixed beforehand. Its measurements are mostly of small molecules, and its desorptions mostly of weakly bound ones, near 200 K. The 55 free-energy barriers to desorption from metals were 22% off, mostly too high, which passes, but is no better than guessing one value for all (rev-vdW-DF2 was 30% off, mostly too low, and misses). Without Au and Ag r²SCAN+rVV10's error is 32%, which would miss. The 31 on bare oxides and graphite were 18% off, which passes (rev-vdW-DF2 was 29% off, and misses). The 20 prefactors of desorption were 1.5 decades off, mostly too high, which only just passes, but is no better than guessing one value for all. The 16 free-energy barriers to a first reaction on metals were 26% off, mostly too low, which misses (rev-vdW-DF2 was 26% off, mostly too low, and misses). The 14 free-energy barriers to a layer's decomposition on metals were 51% off, mostly too high, which misses, and is no better than guessing one value for all (rev-vdW-DF2 was 50% off, and misses). The worst was four times too high, in a perfect layer that left its fragments no free site, and 3 more layers gave no value. The 10 chances that a precursor reacts at a collision were 4.2 decades off, too high in 8, which misses, and is no better than guessing one value for all (rev-vdW-DF2 was 4.0 decades off, too high in 8, and misses). About half of those references are our estimates from the dose that saturates a face, whereas the calculation is for its best site. The 12 chances that H₂ or CH₄ reacts at a collision with a metal were 1.6 decades off, too high in 12, which passes (rev-vdW-DF2 was 1.0 decades off, too high in 10, and passes). The 43 full layers' densities were 27% off, which misses. On metals the outcome was right for 42 of 43 molecules that react on heating, and 18 of 27 that leave whole, which misses. Another 5 of its slowest cases hadn't ended. No rate was checked for a precursor of Mo, Ru or Hf, on a native oxide, or for any precursor on a layer. The SiOCH slab may not be in its lowest form. ", "definitions": "Energies are electronic ones, in eV, with no zero-point term. A binding energy, a top and a reaction energy count from the surface and the molecule apart, and are negative where they lie lower. A reaction's top is its highest saddle, or what stands in for one, and its products may lie higher still. Its barrier is that top above the whole molecule's bound state, as it's given. No barrier was searched between that state and the gas or a path's start, so the desorption barrier is taken as the binding's size. A reaction's values are those of the site where its path was followed, and its product may lie lower at another. A table of the fastest reaction's rates takes each method's own fastest at each temperature. But on a layer each reaction's way in from the gas was followed too, and gives the top where it's the harder step. A layer's loss counts from the intact layer, with any co-reactant apart. It's that of one of the better-held molecules, so a weaker one may go sooner, and the last ones later. A method that has no value for it is given r²SCAN+rVV10's in the fates. Those and the uptakes are a freshly dosed layer's, before any co-reactant. A star marks what is bound to the surface, and ·H a molecule or ligand that has taken up a hydrogen.", "rates": {"about": "Rates are by transition-state theory, from each named method's energies on r²SCAN+rVV10's structures, with a value for each temperature. The spread is the range of the methods' logarithms. rev-vdW-DF2 and optB88-vdW are close kin, so their agreement shows little. Gases are ideal, with their translation, rigid rotation, symmetry number and spin. Calculated vibrations are r²SCAN+rVV10's harmonic ones, of the whole molecule and of the surface's light atoms that it engages. A small imaginary one counts as real, and any under 50 cm⁻¹ is raised to that. Estimated vibrations come from a rule of ours, which turns a gas's rigid motions into soft vibrations and is fitted to calculated ones, so their prefactors are only typical ones. On 919 calculated states, most of them outside that fit, it misses the free energy's thermal part by 12% on average (about 13-fold in a rate at 280 °C), and by far more with bulky ligands, so it's shifted to match a like calculated state where there is one. For a bulky precursor that is bonded or reacting on an insulator's layer, that shift instead comes from fits of ours to how tightly its structure is held, made on about 4,000 calculated states. With each face left out in turn, they miss those states' thermal part by 5% on average (about threefold in a rate at 250 °C). They're less sure in the most crowded states, and at a top that is no saddle. On a conductor's layer the same fits are used, and are less sure, since they were made on insulators. They're corrected there by half of their mean miss on the clean face, for that precursor or else for others. Every site is taken to cover 0.2 nm², to match the calculated one, to ignore its neighbours and to trap each molecule that strikes it while it's empty. Desorption follows from that by detailed balance. “At once” marks a constant over kT/h, about 10¹³ s⁻¹, where this theory fails and no spread is given. A reaction's rate is how fast an unreacted site is converted for good, if that were its only reaction. A product can fall back until its by-product leaves, or until a further step uses it up, which is assumed to take a second. Only the time that a site spends unreacted is counted, so a rate can exceed that step's. A layer's group that leaves as a molecule counts as lost only once it's in the gas. An H atom that splits off an arriving molecule on a metal is assumed not to return. The rate includes the wait for a molecule, so it can't exceed the collisions, and methods that all reach that limit may still differ on the barrier. Tunnelling, other conformers and a weakly bound molecule's free gliding are left out, so the spread isn't the whole error. These are single steps on an ideal face, and not rates of growth.", "celsius": [150, 250, 350], "pressures_Pa": {"precursor": 10, "inhibitor": 100, "co-reactant": 100}}, "surfaces": {"Cu(111)": {"is": "bare Cu(111)", "work_function_eV": {"r²SCAN+rVV10": 4.93}}, "SiOCH": {"is": "methylated amorphous SiO₂ (a model of SiOCH), with 2.8 Si–CH₃ and 1.4 OH per nm²", "note": "This is one patch of 1.5 nm² of one glass, whose sites differ from each other and from other patches'. It has strained small rings, and hollows about 5 Å deep. Its methyls are all on top, where a real low-k film also has them inside, and often pores.", "slab's_band_edges_from_the_vacuum_eV": {"r²SCAN+rVV10": {"highest_filled": -7.73, "lowest_empty": -1.43}, "HSE06-D3(BJ)": {"highest_filled": -8.57, "lowest_empty": -1.24}}}}, "precursor_on_the_clean_surfaces": {"Cu(111)": {"cell": "0.88 nm², 64 atoms before the gas, 4×4 k-points and 510 eV", "whole_molecule": {"held_by": "no bond or hydrogen bond, going by distances", "shortest_distances_Å": {"its H to the face's Cu": 2.29}, "bader_charge_of_the_bound_molecule_e": -0.06, "binding_energy_eV": {"r²SCAN+rVV10": -1.11, "rev-vdW-DF2": -0.88, "optB88-vdW": -1.16, "spread": "0.28 eV (25%)"}, "vibrations": "calculated", "desorption": {"log10_prefactor_per_second_at_250_C": 16.8, "log10_rate_constant_per_second": {"r²SCAN+rVV10": [4.1, 6.6, 8.2], "rev-vdW-DF2": [6.8, 8.8, 10.0], "optB88-vdW": [3.6, 6.1, 7.8], "spread": [3.2, 2.7, 2.2]}}}, "fastest_reaction_by_r²SCAN+rVV10_at_250_C": {"equation": "Ru(EtCp)₂ → C₁₄H₁₇Ru* + H*, by C–H scission", "doubts": ["Some of these results are doubtful; see the notes after them."], "sort": "scission of one of its C–H bonds", "lengths_at_its_top_Å": {"C–H, parting": 1.61}, "bader_charge_of_the_gas's_atoms_at_its_end_e": -0.65, "barrier_eV": {"r²SCAN+rVV10": 1.07, "rev-vdW-DF2": 1.22, "optB88-vdW": 1.33, "spread": "0.26 eV (24%)"}, "top_eV": {"r²SCAN+rVV10": -0.04, "rev-vdW-DF2": 0.34, "optB88-vdW": 0.17, "spread": "0.38 eV"}, "reaction_energy_eV": {"r²SCAN+rVV10": -1.02, "rev-vdW-DF2": -0.47, "optB88-vdW": -0.62, "spread": "0.55 eV (54%)"}, "vibrations": "calculated and estimated", "log10_prefactor_per_second_at_250_C": 12.4, "notes_on_the_results": {"doubts": ["By r²SCAN+rVV10 at 250 °C its H could return within a second, so its rate holds only if that H is carried off.", "On its path the molecule comes near its periodic image, so the values include that contact."]}}, "log10_rate_of_the_fastest_reaction_per_site_per_second": {"r²SCAN+rVV10": [1.4, 1.3, 1.0], "rev-vdW-DF2": [-2.8, -2.4, -2.1], "optB88-vdW": [-1.5, -0.8, -0.7], "spread": [4.2, 3.7, 3.1]}, "other_reactions": [{"equation": "Ru(EtCp)₂ → Ru(EtCp)* + EtCp*", "doubts": ["Its top is the highest structure on the lowest way through all that DFT's search calculated, and may be no true saddle.", "Some of these results are doubtful; see the notes after them."], "r²SCAN+rVV10": {"reaction_energy_eV": -0.8}, "notes_on_the_results": {"doubts": ["At 250 °C its product mostly falls back.", "On its path the molecule comes near its periodic image, so the values include that contact."]}}]}, "SiOCH": {"cell": "1.45 nm², 109 atoms before the gas, 1×1 k-points and 540 eV", "whole_molecule": {"held_by": "no bond or hydrogen bond, going by distances", "shortest_distances_Å": {"its C to the face's H": 2.1}, "bader_charge_of_the_bound_molecule_e": 0.03, "binding_energy_eV": {"r²SCAN+rVV10": -0.84, "rev-vdW-DF2": -0.77, "optB88-vdW": -1.1, "HSE06-D3(BJ)": -0.97, "ωB97M-V": -0.9, "spread": "0.33 eV (39%)"}, "vibrations": "calculated", "desorption": {"log10_prefactor_per_second_at_250_C": 17.3, "log10_rate_constant_per_second": {"r²SCAN+rVV10": [8.6, 10.3, 11.4], "rev-vdW-DF2": [9.3, 10.9, 11.9], "optB88-vdW": [5.5, 7.8, 9.3], "HSE06-D3(BJ)": [7.0, 9.0, 10.3], "ωB97M-V": [7.8, 9.6, 10.8], "spread": [3.8, 3.1, 2.6]}}}, "fastest_reaction_by_r²SCAN+rVV10_at_250_C": {"equation": "O–H* + Ru(EtCp)₂ → O–Ru(EtCp)* + EtCpH", "doubts": ["Some of these results are doubtful; see the notes after them."], "sort": "exchange of its EtCp with the face's O–H", "lengths_at_its_top_Å": {"O–H, parting": 1.24, "H–C, forming": 1.35, "Ru–O, forming": 2.17}, "barrier_eV": {"r²SCAN+rVV10": 2.02, "rev-vdW-DF2": 1.98, "optB88-vdW": 1.91, "HSE06-D3(BJ)": 2.21, "ωB97M-V": 2.35, "spread": "0.44 eV (22%)"}, "top_eV": {"r²SCAN+rVV10": 1.18, "rev-vdW-DF2": 1.2, "optB88-vdW": 0.81, "HSE06-D3(BJ)": 1.24, "ωB97M-V": 1.44, "spread": "0.63 eV (53%)"}, "reaction_energy_with_the_by_product_in_the_gas_eV": {"r²SCAN+rVV10": 1.98, "rev-vdW-DF2": 1.89, "optB88-vdW": 1.57, "HSE06-D3(BJ)": 1.96, "ωB97M-V": 2.02, "spread": "0.45 eV (23%)"}, "desorption_barrier_of_the_by_product_eV": {"r²SCAN+rVV10": 1.73, "rev-vdW-DF2": 1.62, "optB88-vdW": 1.71, "HSE06-D3(BJ)": 1.57, "ωB97M-V": 1.57, "spread": "0.16 eV (9%)"}, "vibrations": "calculated", "log10_prefactor_per_second_at_250_C": 12.2, "notes_on_the_results": {"doubts": ["A stretch of its way has no located saddle, and a higher one may lie there."]}}, "log10_rate_of_the_fastest_reaction_per_site_per_second": {"r²SCAN+rVV10": [-18.6, -14.5, -11.5], "rev-vdW-DF2": [-17.8, -13.6, -10.9], "optB88-vdW": [-13.9, -10.6, -8.3], "HSE06-D3(BJ)": [-18.7, -14.3, -11.4], "ωB97M-V": [-19.5, -15.1, -12.5], "spread": [5.6, 4.5, 4.2]}}}, "inhibitor_on_the_clean_surfaces": {"Cu(111)": {"cell": "0.88 nm², 64 atoms before the gas, 4×4 k-points and 540 eV", "whole_molecule": {"held_by": "1 bond between its O and the face's Cu", "shortest_distances_Å": {"its O to the face's Cu": 2.19}, "bader_charge_of_the_bound_molecule_e": 0.0, "binding_energy_eV": {"r²SCAN+rVV10": -0.65, "rev-vdW-DF2": -0.46, "optB88-vdW": -0.53, "spread": "0.19 eV (29%)"}, "vibrations": "calculated", "desorption": {"log10_prefactor_per_second_at_250_C": 15.9, "log10_rate_constant_per_second": {"r²SCAN+rVV10": [9.3, 10.6, 11.4], "rev-vdW-DF2": [11.5, 12.3, 12.9], "optB88-vdW": [10.6, 11.7, 12.3], "spread": [2.2, 1.7, 1.5]}}}, "fastest_reaction_by_r²SCAN+rVV10_at_250_C": {"equation": "EtOH → OEt* + H*, by O–H scission", "doubts": ["Some of these results are doubtful; see the notes after them."], "sort": "scission of its O–H bond", "lengths_at_its_top_Å": {"O–H, parting": 1.39}, "bader_charge_of_the_gas's_atoms_at_its_end_e": -0.89, "barrier_eV": {"r²SCAN+rVV10": 1.13, "rev-vdW-DF2": 1.17, "optB88-vdW": 1.22, "spread": "0.09 eV (8%)"}, "top_eV": {"r²SCAN+rVV10": 0.48, "rev-vdW-DF2": 0.71, "optB88-vdW": 0.69, "spread": "0.23 eV (48%)"}, "vibrations": "calculated", "log10_prefactor_per_second_at_250_C": 12.9, "notes_on_the_results": {"doubts": ["By r²SCAN+rVV10 at 250 °C its H could return within a second, so its rate holds only if that H is carried off.", "Its reaction energy is that of a lower form of the product, to which no way was calculated."]}}, "log10_rate_of_the_fastest_reaction_per_site_per_second": {"r²SCAN+rVV10": [-2.1, -1.3, -0.7], "rev-vdW-DF2": [-4.8, -3.4, -2.5], "optB88-vdW": [-4.6, -3.3, -2.4], "spread": [2.7, 2.1, 1.8]}, "other_reactions": [{"equation": "EtOH → C₂H₅O* + H*, by C–H scission", "doubts": ["Some of these results are doubtful; see the notes after them."], "notes_on_the_results": {"doubts": ["Its reaction energy is that of a lower form of the product, to which no way was calculated."]}}]}, "SiOCH": {"cell": "1.45 nm², 109 atoms before the gas, 1×1 k-points and 540 eV", "whole_molecule": {"held_by": "1 hydrogen bond between its O and the face's H and 1 hydrogen bond between its H and the face's O", "shortest_distances_Å": {"its O to the face's H": 1.7, "its H to the face's O": 2.17}, "bader_charge_of_the_bound_molecule_e": 0.03, "binding_energy_eV": {"r²SCAN+rVV10": -0.77, "rev-vdW-DF2": -0.73, "optB88-vdW": -0.86, "HSE06-D3(BJ)": -0.78, "ωB97M-V": -0.77, "spread": "0.13 eV (17%)"}, "vibrations": "calculated", "desorption": {"log10_prefactor_per_second_at_250_C": 16.5, "log10_rate_constant_per_second": {"r²SCAN+rVV10": [8.6, 10.2, 11.2], "rev-vdW-DF2": [9.2, 10.6, 11.5], "optB88-vdW": [7.6, 9.3, 10.4], "HSE06-D3(BJ)": [8.6, 10.1, 11.1], "ωB97M-V": [8.6, 10.2, 11.2], "spread": [1.6, 1.3, 1.1]}}}, "fastest_reaction_by_r²SCAN+rVV10_at_250_C": {"equation": "OH* + EtOH → OEt* + H₂O", "sort": "condensation of its O–H with the face's O–H group", "lengths_at_its_top_Å": {"O–H, parting": 1.13, "Si–O, parting": 1.86, "H–O, forming": 1.32, "Si–O, forming": 1.79}, "barrier_eV": {"r²SCAN+rVV10": 1.24, "rev-vdW-DF2": 1.22, "optB88-vdW": 1.27, "HSE06-D3(BJ)": 1.33, "ωB97M-V": 1.32, "spread": "0.11 eV (9%)"}, "top_eV": {"r²SCAN+rVV10": 0.47, "rev-vdW-DF2": 0.49, "optB88-vdW": 0.41, "HSE06-D3(BJ)": 0.55, "ωB97M-V": 0.55, "spread": "0.14 eV (30%)"}, "reaction_energy_with_the_by_product_in_the_gas_eV": {"r²SCAN+rVV10": -0.18, "rev-vdW-DF2": -0.18, "optB88-vdW": -0.26, "HSE06-D3(BJ)": -0.2, "ωB97M-V": -0.22, "spread": "0.08 eV (44%)"}, "desorption_barrier_of_the_by_product_eV": {"r²SCAN+rVV10": 0.34, "rev-vdW-DF2": 0.3, "optB88-vdW": 0.35, "HSE06-D3(BJ)": 0.31, "ωB97M-V": 0.31, "spread": "0.05 eV (15%)"}, "vibrations": "calculated and estimated", "log10_prefactor_per_second_at_250_C": 11.6}, "log10_rate_of_the_fastest_reaction_per_site_per_second": {"r²SCAN+rVV10": [-2.8, -4.2, -3.4], "rev-vdW-DF2": [-5.5, -4.4, -3.6], "optB88-vdW": [-3.4, -3.6, -2.9], "HSE06-D3(BJ)": [-3.0, -4.7, -4.0], "ωB97M-V": [-2.8, -4.5, -4.0], "spread": [2.7, 1.1, 1.1]}, "other_reactions": [{"equation": "EtOH → OEt* + H*, by O–H scission, opening one of the face's Si–O bonds", "notes_on_the_results": {"doubts": ["At 250 °C its product mostly falls back."]}}]}}, "inhibitor_layers": {"Cu(111)": {"form": "a layer of C₂H₅O from EtOH, held by O–Cu bonds (EtOH → C₂H₅O* + ½ H₂)", "molecules_in_the_cell": 7, "molecules_per_nm2": 4.7, "height_Å": 4.3, "bonds_to_the_face": {"O–Cu": {"for_each_molecule": 3.0, "mean_Å": 2.03}}, "share_of_the_face_hidden_from_above": 0.85, "widest_opening_from_above_Å": 1.5, "widest_opening_with_one_missing_Å": 2.9, "energy_of_adding_the_first_eV": {"r²SCAN+rVV10": -0.61, "rev-vdW-DF2": -0.32, "optB88-vdW": -0.41, "spread": "0.29 eV (48%)"}, "loss_by_heat": {"equation": "C₂H₅O* → C₂H₄O + H*", "top_eV": {"r²SCAN+rVV10": 1.1, "rev-vdW-DF2": 1.02, "optB88-vdW": 1.06, "spread": "0.08 eV (7%)"}, "reaction_energy_with_the_by_product_in_the_gas_eV": {"r²SCAN+rVV10": 1.18, "rev-vdW-DF2": 0.93, "optB88-vdW": 1.08, "spread": "0.25 eV (21%)"}, "vibrations": "calculated", "log10_rate_per_molecule_per_second": {"r²SCAN+rVV10": [2.8, 4.9, 6.3], "rev-vdW-DF2": [3.7, 5.6, 6.9], "optB88-vdW": [3.3, 5.3, 6.6], "spread": [0.9, 0.7, 0.6]}}, "loss_by_H₂": {"equation": "C₂H₅O* + H₂ → EtOH + H*", "top_eV": {"r²SCAN+rVV10": 0.42, "rev-vdW-DF2": 0.46, "optB88-vdW": 0.51, "spread": "0.09 eV (21%)"}, "reaction_energy_with_the_by_product_in_the_gas_eV": {"r²SCAN+rVV10": 0.17, "rev-vdW-DF2": 0.05, "optB88-vdW": 0.25, "spread": "0.20 eV (118%)"}, "vibrations": "calculated", "log10_rate_per_molecule_per_second": {"r²SCAN+rVV10": [-1.4, -0.4, 0.3], "rev-vdW-DF2": [-1.9, -0.8, -0.1], "optB88-vdW": [-2.5, -1.3, -0.5], "spread": [1.1, 0.9, 0.8]}}}, "SiOCH": {"doubts": ["Some of these results are doubtful; see the notes after them."], "height_Å": 2.4, "bonds_to_the_face": {"O–Si": {"for_each_molecule": 1.0, "mean_Å": 1.63}}, "hydrogen_bonds": {"the face's O–H to its O": {"for_each_molecule": 0.4, "mean_Å": 1.77}}, "share_of_the_face_hidden_from_above": 0.6, "widest_opening_from_above_Å": 4.0, "widest_opening_with_one_missing_Å": 4.1, "face's_protons_left_in_the_cell": {"O–H": 7}, "energy_of_adding_the_first_eV": {"r²SCAN+rVV10": -1.29, "rev-vdW-DF2": -1.25, "optB88-vdW": -1.39, "HSE06-D3(BJ)": -1.29, "ωB97M-V": -1.29, "spread": "0.14 eV (11%)"}, "notes_on_the_results": {"doubts": ["By r²SCAN+rVV10 this form wouldn't be taken up in 100 s at 100 Pa and then stay for a second, between 100 and 300 °C, so the layer may not form.", "Its first molecule's energy is -1.29 eV in r²SCAN+rVV10, where the separate calculation of its reactions on the clean face gave -0.85, at another site or in another pose or cell."]}}}, "precursor_on_a_full_layer": {"Cu(111)": {"note": "These take the layer as given, though r²SCAN+rVV10 doesn't show it to stay at 150 or 250 or 350 °C.", "cell": "1.48 nm², with 164 atoms in the slab and its layer, 2×2 k-points and a cutoff of 540 eV", "not_searched": ["The products of scission of its Ru–EtCp bond didn't keep their bonds as DFT relaxed them."], "whole_molecule": {"held_by": "no bond or hydrogen bond, going by distances", "shortest_distances_Å": {"its H to an inhibitor's H": 2.25}, "height_of_its_Ru_above_the_undisturbed_layer's_highest_heavy_atom_Å": 3.6, "bader_charge_of_the_bound_molecule_e": 0.01, "binding_energy_eV": {"r²SCAN+rVV10": -0.58, "rev-vdW-DF2": -0.51, "optB88-vdW": -0.75, "spread": "0.24 eV (41%)"}, "vibrations": "estimated", "desorption": {"log10_rate_constant_per_second": {"r²SCAN+rVV10": [12.7, "at once", "at once"], "rev-vdW-DF2": ["at once", "at once", "at once"], "optB88-vdW": [10.7, 12.1, 13.1]}}}, "fastest_reaction_by_r²SCAN+rVV10_at_250_C": {"equation": "Ru(EtCp)₂ → C₁₄H₁₇Ru* + H*, by C–H scission", "doubts": ["Some of these results are doubtful; see the notes after them."], "sort": "scission of one of its C–H bonds", "lengths_at_its_top_Å": {"C–H, parting": 1.77}, "barrier_eV": {"r²SCAN+rVV10": 1.64, "rev-vdW-DF2": 1.79, "optB88-vdW": 1.85, "spread": "0.21 eV (13%)"}, "top_eV": {"r²SCAN+rVV10": 1.06, "rev-vdW-DF2": 1.29, "optB88-vdW": 1.1, "spread": "0.23 eV (22%)"}, "reaction_energy_eV": {"r²SCAN+rVV10": 0.25, "rev-vdW-DF2": 0.6, "optB88-vdW": 0.37, "spread": "0.35 eV (140%)"}, "vibrations": "estimated", "log10_prefactor_per_second_at_250_C": 13.0, "notes_on_the_results": {"doubts": ["By r²SCAN+rVV10 at 250 °C its H could return within a second, so its rate holds only if that H is carried off.", "Its saddle wasn't followed down to the reactants and the products.", "The search moved inhibitors by up to 2.3 Å across the face, and the energies include that. No barrier to those moves was calculated, so the layer may block more than this shows."]}}, "log10_rate_of_the_fastest_reaction_per_site_per_second": {"r²SCAN+rVV10": [-12.9, -10.7, -9.2], "rev-vdW-DF2": [-15.6, -12.9, -11.0], "optB88-vdW": [-13.4, -11.1, -9.5], "spread": [2.7, 2.2, 1.8]}}, "SiOCH": "It wasn't calculated, since this layer isn't shown to stay at any of these temperatures, by any of the methods."}, "precursor_on_a_layer_with_one_molecule_missing": {"Cu(111)": {"note": "These take the layer as given, though r²SCAN+rVV10 doesn't show it to stay at 150 or 250 or 350 °C.", "cell": "1.48 nm², with 156 atoms in the slab and its layer, 2×2 k-points and a cutoff of 540 eV", "not_searched": ["The products of scission of its Ru–EtCp bond didn't keep their bonds as DFT relaxed them."], "whole_molecule": {"held_by": "no bond or hydrogen bond, going by distances", "shortest_distances_Å": {"its H to the face's Cu": 2.84}, "height_of_its_Ru_above_the_undisturbed_layer's_highest_heavy_atom_Å": 2.4, "bader_charge_of_the_bound_molecule_e": -0.01, "binding_energy_eV": {"r²SCAN+rVV10": -0.77, "rev-vdW-DF2": -0.64, "optB88-vdW": -0.93, "spread": "0.29 eV (38%)"}, "vibrations": "estimated", "desorption": {"log10_prefactor_per_second_at_250_C": 18.2, "log10_rate_constant_per_second": {"r²SCAN+rVV10": [10.4, 11.9, 12.9], "rev-vdW-DF2": [12.0, "at once", "at once"], "optB88-vdW": [8.5, 10.4, 11.6], "spread": [3.5, null, null]}}}, "fastest_reaction_by_r²SCAN+rVV10_at_250_C": {"equation": "Ru(EtCp)₂ → C₁₄H₁₇Ru* + H*, by C–H scission", "doubts": ["Some of these results are doubtful; see the notes after them."], "sort": "scission of one of its C–H bonds", "lengths_at_its_top_Å": {"C–H, parting": 1.7}, "barrier_eV": {"r²SCAN+rVV10": 1.4, "rev-vdW-DF2": 1.61, "optB88-vdW": 1.65, "spread": "0.25 eV (18%)"}, "top_eV": {"r²SCAN+rVV10": 0.63, "rev-vdW-DF2": 0.97, "optB88-vdW": 0.72, "spread": "0.34 eV (54%)"}, "reaction_energy_eV": {"r²SCAN+rVV10": -0.48, "rev-vdW-DF2": 0.03, "optB88-vdW": -0.23, "spread": "0.51 eV (106%)"}, "vibrations": "estimated", "log10_prefactor_per_second_at_250_C": 12.9, "notes_on_the_results": {"doubts": ["By r²SCAN+rVV10 at 250 °C its H could return within a second, so its rate holds only if that H is carried off.", "Its saddle wasn't followed down to the reactants and the products.", "The search moved inhibitors by up to 2.5 Å across the face, and the energies include that. No barrier to those moves was calculated, so the layer may block more than this shows."]}}, "log10_rate_of_the_fastest_reaction_per_site_per_second": {"r²SCAN+rVV10": [-7.9, -6.6, -5.8], "rev-vdW-DF2": [-12.0, -10.0, -8.6], "optB88-vdW": [-8.9, -7.5, -6.5], "spread": [4.1, 3.4, 2.8]}}, "SiOCH": "It wasn't calculated, since this layer isn't shown to stay at any of these temperatures, by any of the methods."}, "comparison": {"about": "These are calculated steps on ideal slabs, and no forecast of whether or where a film grows, even where the methods agree. A rule that we built on such steps called 22 of 50 published cases of selective deposition rightly (44%), where always saying “no selectivity” gets 25. What follows comes from the same states as the rates above. The precursor's uptake is how often an empty site gains it for at least a second. Where the bound molecule stays that long, every collision is assumed to count, less any that a calculated saddle before that state turns back. Otherwise it's the collisions times the chance of its likeliest reaction that leaves its central atom there. It has a range where a product can fall back or carry that atom off, or where the whole molecule, if it ignored its neighbours, would fill most sites but leaves within a second, as the further step that uses that state up takes a second or no time. Where r²SCAN+rVV10 has a by-product leave within that second, its calculated exit is the further step, and gives no range. By our own criterion the inhibitor stays where a lone molecule takes the layer's form within 100 s at 100 Pa, and then can't return to the gas within a second. A form that loses an H to a metal, or an acidic one to a bare metallic nitride's N or a metal's adsorbed O (whose hop to the metal is assumed), stays instead unless it's over 0.2 eV uphill in free energy, with that H adsorbed or gone as H₂ at 0.1 Pa, and always where we lack the H's energy. The layer is then taken to be complete, unless heat removes one of its molecules, or takes one over the top of a scission on a metal (other than a β hydrogen's), within a second, which may only thin it, and the precursor then has no rate. Nor has it where a form that wouldn't last crosses such a top, or loses one of two fragments other than H, sooner than it returns to the gas. Otherwise, where no form stays the surface is taken to be clean, though a few molecules may still break there, and where only another form does, whose layer wasn't calculated, the precursor has no rate. A layer is full by our own cut-off on what a further molecule gains, and a missing molecule's site is as it was before the inhibitor came. Further bonds, cross-links and reactions of a molecule's leftover ligands are left out, and only a few sorts of loss were searched. A form that has given off a by-product is assumed not to return, though on a hydroxylated oxide it might, by taking a neighbouring OH's proton.", "the_inhibitor's_fate": {"Cu(111)": {"r²SCAN+rVV10": ["reacts too slowly to stay", "thins or decomposes", "thins or decomposes"], "rev-vdW-DF2": ["reacts too slowly to stay", "doesn't stay", "doesn't stay"], "optB88-vdW": ["reacts too slowly to stay", "reacts too slowly to stay", "doesn't stay"]}, "SiOCH": {"r²SCAN+rVV10": ["has no known fate (its layer's energies and a lone molecule's disagree)", "has no known fate (its layer's energies and a lone molecule's disagree)", "doesn't stay"], "rev-vdW-DF2": ["doesn't stay by the paths that were found", "has no known fate (its layer's energies and a lone molecule's disagree)", "doesn't stay"], "optB88-vdW": ["has no known fate (its layer's energies and a lone molecule's disagree)", "has no known fate (its layer's energies and a lone molecule's disagree)", "doesn't stay"], "HSE06-D3(BJ)": ["has no known fate (its layer's energies and a lone molecule's disagree)", "has no known fate (its layer's energies and a lone molecule's disagree)", "doesn't stay"], "ωB97M-V": ["has no known fate (its layer's energies and a lone molecule's disagree)", "has no known fate (its layer's energies and a lone molecule's disagree)", "doesn't stay"]}}, "log10_of_the_precursor's_uptake_on_Cu(111)_over_that_on_SiOCH": {"without the inhibitor": {"r²SCAN+rVV10": ["16.4 to 22.8", 15.8, 12.6], "rev-vdW-DF2": ["12.1 to 15.0", 11.2, 8.9], "optB88-vdW": ["9.4 to 18.1", 9.8, 7.6], "spread": [7.8, 6.0, 5.0]}}, "at_250_C": {"the inhibitor": "By r²SCAN+rVV10, on Cu(111) the inhibitor thins or decomposes, and on SiOCH it has no known fate (its layer's energies and a lone molecule's disagree). On Cu(111) the layer's form lasts only if the H that it loses is carried off. On Cu(111) heat removes a better-held molecule of the layer in about 10^-5 s (C₂H₅O* → C₂H₄O + H*, +1.2 eV). What that leaves can differ from the calculated gap. On Cu(111) H₂ removes a better-held molecule of the layer in about 10^0 s (C₂H₅O* + H₂ → EtOH + H*, +0.2 eV). What that leaves can differ from the calculated gap. On SiOCH the inhibitor would react in about 10^4.2 s, so a longer dose or a slightly lower barrier would leave some of it. By rev-vdW-DF2, on Cu(111) it doesn't stay. By optB88-vdW, on Cu(111) it reacts too slowly to stay.", "without the inhibitor": "By r²SCAN+rVV10, on Cu(111) the precursor is taken up by reacting (Ru(EtCp)₂ → C₁₄H₁₇Ru* + H*, by C–H scission), at about 10^1 s⁻¹. On Cu(111) that holds only if the H that it loses doesn't return. On SiOCH the precursor is taken up by reacting (O–H* + Ru(EtCp)₂ → O–Ru(EtCp)* + EtCpH), at under 10^-10 s⁻¹. On SiOCH part of that reaction's way has no calculated top, so the rate may be too high. Its calculated uptake is at least tenfold faster on Cu(111) by all 3 methods."}}, "run_times": {"about": "Measured hours of all the calculations that this pair draws on, most of which other records share. A card is a GPU.", "programs": ["dft", "dft", "PET-MAD-S 1.6.0", "dft-python", "simple-dftd3 1.7"], "r²SCAN+rVV10": {"core_hours": 1643.02, "card_hours": 0.04}, "rev-vdW-DF2": {"core_hours": 166.42}, "optB88-vdW": {"core_hours": 223.12}, "HSE06-D3(BJ)": {"core_hours": 0.23, "card_hours": 0.09}, "ωB97M-V": {"core_hours": 0.48, "card_hours": 0.19}, "searches, and other runs": {"core_hours": 683.08, "card_hours": 0.29}}}